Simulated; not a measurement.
{"formula": "Sr2NiScPO3", "space_group": "P4/nmm", "property": "electric field gradients and quadrupole couplings", "method": {"name": "r²SCAN", "program": "our DFT code", "known_error": "In our tests on 74 crystals, 83 quadrupole couplings of various elements lay typically 10% from the measured ones, and within 25% four times in five, though small ones can be far off."}, "notes": ["The gradients are for atoms at rest. Vzz is the tensor's principal value of largest size. A coupling is the size of eQVzz/h, for the isotope's tabulated quadrupole moment Q (Stone, IAEA, INDC(NDS)-0833, 2021). A site's number counts its element's sites in the structure's order.", "The gradient at Ni is less sure than the known error says. In our repeats of gradients over 0.3 × 10²¹ V/m² that passed our other checks, our DFT code's and VASP's sizes differed by over a quarter at 17 of 48 sites of Ni and 12 of 44 of Ir, against 4% of all others."], "structure": {"origin_choice": 2, "cell": {"a": 4.032, "c": 15.245}, "sites": [["Sr", "2c", 0.25, 0.25, 0.1766], ["Sr", "2c", 0.25, 0.25, 0.4111], ["Ni", "2a", 0.75, 0.25, 0], ["Sc", "2c", 0.25, 0.25, 0.699], ["P", "2c", 0.25, 0.25, 0.9333], ["O", "2c", 0.25, 0.25, 0.5691], ["O", "4f", 0.75, 0.25, 0.2789]], "relaxed_in": "r²SCAN", "starting_structure": "a calculated one from the Open Quantum Materials Database"}, "values": {"sites": {"Sr1": {"Vzz_1e21_V_per_m2": -1.22, "asymmetry": 0.0, "isotope": "87Sr", "quadrupole_coupling_size_MHz": 9.01, "highest_NQR_line_MHz": 1.5}, "Sr2": {"Vzz_1e21_V_per_m2": -7.29, "asymmetry": 0.0, "isotope": "87Sr", "quadrupole_coupling_size_MHz": 53.7, "highest_NQR_line_MHz": 8.96}, "Ni": {"Vzz_1e21_V_per_m2": 0.95, "asymmetry": 0.0, "isotope": "61Ni", "quadrupole_coupling_size_MHz": 3.73, "highest_NQR_line_MHz": 1.86}, "Sc": {"Vzz_1e21_V_per_m2": 6.42, "asymmetry": 0.0, "Vzz_axis": "along c (towards a neighbouring O)", "isotope": "45Sc", "quadrupole_coupling_size_MHz": 34.1, "highest_NQR_line_MHz": 7.31}, "P": {"Vzz_1e21_V_per_m2": 0.45, "asymmetry": 0.0}, "O1": {"Vzz_1e21_V_per_m2": -2.92, "asymmetry": 0.0, "isotope": "17O", "quadrupole_coupling_size_MHz": 1.81, "highest_NQR_line_MHz": 0.542}, "O2": {"Vzz_1e21_V_per_m2": 2.52, "asymmetry": 0.25, "isotope": "17O", "quadrupole_coupling_size_MHz": 1.56, "highest_NQR_line_MHz": 0.463}}}, "ground_state": {"method": "r²SCAN", "program": "our DFT code", "energy_above_hull_meV_per_atom": 0, "magnetic_order": "none"}, "notes_on_the_results": {"notes": ["At Sr1, Sr2, Ni, P, O1 and O2, a coarser mesh of k-points may change the gradient by up to a quarter, or by 0.04 × 10²¹ V/m² where it is small."]}, "run_times": {"this_property": ["Our DFT code, r²SCAN single point with electric field gradients (16 atoms, 726 k-points): 12 s on 16 vCPUs (AMD EPYC).", "Our DFT code, r²SCAN single point with electric field gradients (16 atoms, 392 k-points): 30 s on 4 vCPUs (Intel Xeon).", "Together these used 5.2 vCPU-minutes."]}}